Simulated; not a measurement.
{"series": "The ions of HfClₙ(OiPr), in the gas", "what_changes": "the number of Cl ligands, n", "about": "These values are gathered from the members' own records, and the series may have further members that aren't given here. A pair of members is compared in the methods that have both. The methods disagree on it if two put it in opposite orders, each by more than any stated margin, and it's otherwise too close to tell if one is within that margin. Signs are counted likewise. A percentage is null where the mean size is within the margin. Agreement between methods doesn't show that they're right.", "quantities": [{"quantity": "the vertical ionisation energy, in eV", "methods_and_checks": ["Single points in PySCF, in a triple-zeta basis with diffuse functions (quadruple zeta for CCSD(T)), on ωB97X-D3(BJ) structures, with a shared spin–orbit shift and, unless the value is vertical, zero-point energy. A member may never have been made. The check that follows covers only the members that are marked as within it. On 24 measured vertical ionisation energies of transition metals' compounds (d⁰ and d¹⁰ halides and oxides, metallocenes and two carbonyls), ωB97M-V is off by a mean of 0.22 eV (2.3%), which passes the limit of 5% that was set beforehand, as do its trends."], "members": [{"member": "Hf(OiPr)", "note": "In ωB97M-V, Hf(OiPr)⁺ at the neutral's structure is a mixture of spins (⟨S²⟩ is 0.16, against 0.00 for a pure singlet), and no energy is corrected for that.", "ωB97M-V": 6.14, "PBE0-D3(BJ)": 6.14, "r²SCAN-D4": 6.1, "B2GP-PLYP-D3(BJ)": 6.1, "CCSD(T)": 6.16}, {"member": "HfCl2(OiPr)", "ωB97M-V": 7.26, "PBE0-D3(BJ)": 7.29, "r²SCAN-D4": 7.34, "B2GP-PLYP-D3(BJ)": 7.22, "CCSD(T)": 7.24}, {"member": "HfCl3(OiPr)", "ωB97M-V": 10.96, "PBE0-D3(BJ)": 10.52, "r²SCAN-D4": 10.15, "B2GP-PLYP-D3(BJ)": 11.11}], "agreement": {"margin": 0.05, "all methods": {"on_each_member's_sign": {"agree": 3, "disagree": 0}, "on_each_pair's_order": {"agree": 3, "disagree": 0}}, "PBE0-D3(BJ) against ωB97M-V": {"on_each_member's_sign": {"agree": 3, "disagree": 0}, "on_each_pair's_order": {"agree": 3, "disagree": 0}, "mean_difference": -0.137, "mean_absolute_difference_as_percent_of_the_mean_size": 1.9, "mean_absolute_difference_in_changes_between_members_as_percent_of_their_mean_size": 9.8}, "r²SCAN-D4 against ωB97M-V": {"on_each_member's_sign": {"agree": 3, "disagree": 0}, "on_each_pair's_order": {"agree": 3, "disagree": 0}, "mean_difference": -0.257, "mean_absolute_difference_as_percent_of_the_mean_size": 3.8, "mean_absolute_difference_in_changes_between_members_as_percent_of_their_mean_size": 18.5}, "B2GP-PLYP-D3(BJ) against ωB97M-V": {"on_each_member's_sign": {"agree": 3, "disagree": 0}, "on_each_pair's_order": {"agree": 3, "disagree": 0}, "mean_difference": 0.0233, "mean_absolute_difference_as_percent_of_the_mean_size": 0.9, "mean_absolute_difference_in_changes_between_members_as_percent_of_their_mean_size": 3.9}, "CCSD(T) against ωB97M-V": {"on_each_member's_sign": {"agree": 2, "disagree": 0}, "on_each_pair's_order": {"agree": 1, "disagree": 0}, "mean_difference": 0.0, "mean_absolute_difference_as_percent_of_the_mean_size": 0.3, "mean_absolute_difference_in_changes_between_members_as_percent_of_their_mean_size": 3.6}}}, {"quantity": "the adiabatic ionisation energy, in eV", "methods_and_checks": ["Single points in PySCF, in a triple-zeta basis with diffuse functions (quadruple zeta for CCSD(T)), on ωB97X-D3(BJ) structures, with a shared spin–orbit shift and, unless the value is vertical, zero-point energy. A member may never have been made. Each ion has the lowest form that any start reached. Other isomers weren't searched for, and may lie lower. The check that follows covers only the members that are marked as within it. On 23 measured adiabatic ionisation energies of transition metals' compounds (small oxides, carbonyls, Cp compounds and three monofluorides), ωB97M-V is off by a mean of 0.22 eV (2.9%), which passes the limit of 5% that was set beforehand, as do its trends."], "members": [{"member": "Hf(OiPr)", "ωB97M-V": 5.94, "PBE0-D3(BJ)": 5.96, "r²SCAN-D4": 5.93, "B2GP-PLYP-D3(BJ)": 5.84, "CCSD(T)": 5.92}, {"member": "HfCl2(OiPr)", "ωB97M-V": 6.96, "PBE0-D3(BJ)": 6.95, "r²SCAN-D4": 6.96, "B2GP-PLYP-D3(BJ)": 6.92, "CCSD(T)": 6.99}, {"member": "HfCl3(OiPr)", "ωB97M-V": 10.11, "PBE0-D3(BJ)": 9.94, "r²SCAN-D4": 9.81, "B2GP-PLYP-D3(BJ)": 10.17}], "agreement": {"margin": 0.05, "all methods": {"on_each_member's_sign": {"agree": 3, "disagree": 0}, "on_each_pair's_order": {"agree": 3, "disagree": 0}}, "PBE0-D3(BJ) against ωB97M-V": {"on_each_member's_sign": {"agree": 3, "disagree": 0}, "on_each_pair's_order": {"agree": 3, "disagree": 0}, "mean_difference": -0.0533, "mean_absolute_difference_as_percent_of_the_mean_size": 0.9, "mean_absolute_difference_in_changes_between_members_as_percent_of_their_mean_size": 4.6}, "r²SCAN-D4 against ωB97M-V": {"on_each_member's_sign": {"agree": 3, "disagree": 0}, "on_each_pair's_order": {"agree": 3, "disagree": 0}, "mean_difference": -0.103, "mean_absolute_difference_as_percent_of_the_mean_size": 1.3, "mean_absolute_difference_in_changes_between_members_as_percent_of_their_mean_size": 7.2}, "B2GP-PLYP-D3(BJ) against ωB97M-V": {"on_each_member's_sign": {"agree": 3, "disagree": 0}, "on_each_pair's_order": {"agree": 3, "disagree": 0}, "mean_difference": -0.0267, "mean_absolute_difference_as_percent_of_the_mean_size": 0.9, "mean_absolute_difference_in_changes_between_members_as_percent_of_their_mean_size": 3.8}, "CCSD(T) against ωB97M-V": {"on_each_member's_sign": {"agree": 2, "disagree": 0}, "on_each_pair's_order": {"agree": 1, "disagree": 0}, "mean_difference": 0.005, "mean_absolute_difference_as_percent_of_the_mean_size": 0.4, "mean_absolute_difference_in_changes_between_members_as_percent_of_their_mean_size": 4.9}}}, {"quantity": "the adiabatic electron affinity, in eV", "methods_and_checks": ["Single points in PySCF, in a triple-zeta basis with diffuse functions (quadruple zeta for CCSD(T)), on ωB97X-D3(BJ) structures, with a shared spin–orbit shift and, unless the value is vertical, zero-point energy. A member may never have been made. Each ion has the lowest form that any start reached. Other isomers weren't searched for, and may lie lower. The check that follows covers only the members that are marked as within it. On 36 measured adiabatic electron affinities of transition metals' compounds (mostly oxides and carbonyls, with only two halides), ωB97M-V is off by a mean of 0.20 eV (9.8%), which passes the limit of 12% that was set beforehand, as do its trends."], "members": [{"member": "Hf(OiPr)", "note": "The lowest form found of Hf(OiPr)⁻ doesn't hold its electron in ωB97M-V."}, {"member": "HfCl2(OiPr)", "ωB97M-V": 0.94, "PBE0-D3(BJ)": 0.82, "r²SCAN-D4": 0.74, "B2GP-PLYP-D3(BJ)": 0.93, "CCSD(T)": 1.06}, {"member": "HfCl3(OiPr)", "ωB97M-V": 0.61, "PBE0-D3(BJ)": 0.58, "r²SCAN-D4": 0.6, "B2GP-PLYP-D3(BJ)": 0.52}], "agreement": {"margin": 0.05, "all methods": {"on_each_member's_sign": {"agree": 2, "disagree": 0}, "on_each_pair's_order": {"agree": 1, "disagree": 0}}, "PBE0-D3(BJ) against ωB97M-V": {"on_each_member's_sign": {"agree": 2, "disagree": 0}, "on_each_pair's_order": {"agree": 1, "disagree": 0}, "mean_difference": -0.075, "mean_absolute_difference_as_percent_of_the_mean_size": 9.7, "mean_absolute_difference_in_changes_between_members_as_percent_of_their_mean_size": 27.3}, "r²SCAN-D4 against ωB97M-V": {"on_each_member's_sign": {"agree": 2, "disagree": 0}, "on_each_pair's_order": {"agree": 1, "disagree": 0}, "mean_difference": -0.105, "mean_absolute_difference_as_percent_of_the_mean_size": 13.5, "mean_absolute_difference_in_changes_between_members_as_percent_of_their_mean_size": 57.6}, "B2GP-PLYP-D3(BJ) against ωB97M-V": {"on_each_member's_sign": {"agree": 2, "disagree": 0}, "on_each_pair's_order": {"agree": 1, "disagree": 0}, "mean_difference": -0.05, "mean_absolute_difference_as_percent_of_the_mean_size": 6.5, "mean_absolute_difference_in_changes_between_members_as_percent_of_their_mean_size": 24.2}}}, {"quantity": "the peak of the total cross section for ionisation by electrons, in Å²", "methods_and_checks": ["The binary-encounter-Bethe (BEB) model, on PySCF's Hartree–Fock orbitals with its threshold moved to DFT's ionisation energy, or on G₀W₀'s levels from ωB97X-D3(BJ). Both have core potentials beyond Ne. On 1 measured peak cross section of a transition metal's compound, BEB on Hartree–Fock's levels is off by 0.30 Å² (2.0%), but that is too few to judge."], "members": [{"member": "Hf(OiPr)", "BEB on Hartree–Fock's levels": 15.7, "BEB on G₀W₀'s levels": 17.3}, {"member": "HfCl2(OiPr)", "BEB on Hartree–Fock's levels": 19.1, "BEB on G₀W₀'s levels": 21.7}, {"member": "HfCl3(OiPr)", "BEB on Hartree–Fock's levels": 21.4, "BEB on G₀W₀'s levels": 24.1}], "agreement": {"BEB on G₀W₀'s levels against BEB on Hartree–Fock's levels": {"on_each_member's_sign": {"agree": 3, "disagree": 0}, "on_each_pair's_order": {"agree": 3, "disagree": 0}, "mean_difference": 2.3, "mean_absolute_difference_as_percent_of_the_mean_size": 12.3, "mean_absolute_difference_in_changes_between_members_as_percent_of_their_mean_size": 19.3}}}, {"quantity": "the mean static electronic polarisability, in Å³", "methods_and_checks": ["ωB97M-V without its VV10 term, in PySCF, with all electrons in x2c-TZVPPall and diffuse functions. The polarisability is the electronic part alone, from the dipole in small static fields. The check that follows covers only the members that are marked as within it. On 16 measured polarisabilities (of hydrides, halides, three metallocenes and OsO4), ωB97M-V is off by a mean of 0.31 Å³ (3.6%), which passes the limit of 6% that was set beforehand, as do its trends."], "members": [{"member": "Hf(OiPr)", "ωB97M-V": 19.8}, {"member": "HfCl2(OiPr)", "ωB97M-V": 17.3}, {"member": "HfCl3(OiPr)", "ωB97M-V": 18.2}]}]}